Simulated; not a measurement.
{"formula": "Ti3Zn2Al", "space_group": "P4/mmm", "property": "a calculation that gave no result", "of": {"calculation": "magnetocrystalline anisotropy", "settings": {"functional": "r2SCAN", "self-consistent": false}}, "method": {"name": "magnetocrystalline anisotropy, for the crystal as relaxed in r²SCAN", "program": "dft"}, "notes": ["The remaining notes are on the crystal's structure and ground state.", "r²SCAN can give a metal moments that are too large, or that the real one lacks, and can choose the wrong order."], "caution": "The crystal's structure or ground state is in some doubt; see the notes after the results.", "structure": {"cell": {"a": 2.799, "c": 11.959}, "sites": [["Ti", "1a", 0, 0, 0], ["Ti", "2g", 0, 0, 0.3267], ["Zn", "2h", 0.5, 0.5, 0.1636], ["Al", "1d", 0.5, 0.5, 0.5]], "relaxed_in": "r²SCAN", "starting_structure": "a calculated one from the Open Quantum Materials Database"}, "ground_state": {"method": "r²SCAN", "program": "dft", "energy_above_hull_meV_per_atom": 1, "magnetic_order": "antiferromagnetic", "kind_of_order_is_decided_in_this_method": false}, "notes_on_the_results": {"notes": ["The anisotropy is not settled, since the spins' response to spin–orbit coupling could not be solved.", "The remaining notes are on the crystal's structure and ground state.", "The magnetic order is undecided, since the lowest states are too close to rank with confidence.", "In its magnetic order, a distortion strains the crystal by up to 0.4% and shifts atoms by up to 0.02 Å, which is averaged out in the structure that is given."]}, "run_times": {"this_calculation": ["r²SCAN single point with force-theorem magnetic anisotropy, stopped by an error (24 atoms, 120 k-points, spin-polarised): 96 s on 16 vCPUs (AMD EPYC)."]}}